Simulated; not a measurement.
{"formula": "FeNi2Pd8", "space_group": "C2/m", "property": "electric field gradients and quadrupole couplings", "method": {"name": "r²SCAN", "program": "our DFT code", "known_error": "These runs use our DFT code's usual PAW data, as the ground state did."}, "notes": ["The gradients are for atoms at rest. Vzz is the tensor's principal value of largest size. A coupling is the size of eQVzz/h, for the isotope's tabulated quadrupole moment Q (Stone, IAEA, INDC(NDS)-0833, 2021). A site's number counts its element's sites in the structure's order.", "The gradients are those of the magnetic state, whose order, uneven filling of the orbitals or slight distortion can give a site a gradient or an asymmetry that the structure's symmetry forbids. Where it makes a site's atoms differ, the largest is given. An NQR line leaves out the hyperfine field of that order, which would split it.", "The remaining notes are on the crystal's structure and ground state.", "r²SCAN puts the magnetic metals Cr, Fe and Co too low in energy beside many of their compounds, so one that has been made can seem unstable, most of all where that element is among its competing phases.", "r²SCAN can give a metal moments that are too large, or that the real one lacks, and can choose the wrong order."], "caution": "Some of these results are doubtful; see the notes after them.", "values": {"sites": {"Fe": {"Vzz_1e21_V_per_m2": -1.89, "asymmetry": 0.99}, "Ni": {"Vzz_1e21_V_per_m2": 1.86, "asymmetry": 0.01, "Vzz_axis": "at 21° to its shortest bond (to Pd)", "isotope": "61Ni", "quadrupole_coupling_size_MHz": 7.28, "highest_NQR_line_MHz": 3.64}, "Pd1": {"Vzz_1e21_V_per_m2": 1.79, "asymmetry": 0.04, "isotope": "105Pd", "quadrupole_coupling_size_MHz": 28.5, "highest_NQR_line_MHz": 8.56}, "Pd2": {"Vzz_1e21_V_per_m2": 1.11, "asymmetry": 0.42, "isotope": "105Pd", "quadrupole_coupling_size_MHz": 17.6, "highest_NQR_line_MHz": 5.13}, "Pd3": {"Vzz_1e21_V_per_m2": -2.38, "asymmetry": 0.44, "isotope": "105Pd", "quadrupole_coupling_size_MHz": 38.1, "highest_NQR_line_MHz": 11.0}, "Pd4": {"Vzz_1e21_V_per_m2": -1.75, "asymmetry": 0.66, "isotope": "105Pd", "quadrupole_coupling_size_MHz": 27.9, "highest_NQR_line_MHz": 7.82}}}, "structure": {"cell": {"a": 13.649, "b": 3.893, "c": 6.075, "beta": 106.06}, "sites": [["Fe", "2a", 0, 0, 0], ["Ni", "4i", 0.2756, 0, 0.3626], ["Pd", "4i", 0.098, 0, 0.4547], ["Pd", "4i", 0.1804, 0, 0.917], ["Pd", "4i", 0.3598, 0, 0.8075], ["Pd", "4i", 0.4538, 0, 0.2689]], "relaxed_in": "r²SCAN", "starting_structure": "a calculated one from the Alexandria database"}, "ground_state": {"method": "r²SCAN", "program": "our DFT code", "energy_above_hull_meV_per_atom": 33, "magnetic_order": "ferromagnetic"}, "notes_on_the_results": {"notes": ["The gradient at Pd1, Pd2, Pd3 and Pd4 is what is left of large parts that cancel. In our repeats of gradients over 0.3 × 10²¹ V/m² that passed our other checks, our DFT code's and VASP's sizes differed by over a quarter at 3 of 36 sites of Pd.", "The gradient at Ni is less sure than the known error says. In our repeats of gradients over 0.3 × 10²¹ V/m² that passed our other checks, our DFT code's and VASP's sizes differed by over a quarter at 17 of 48 sites of Ni, against 4% of the sites of most other elements.", "At Fe, Pd1, Pd2, Pd3 and Pd4, a coarser mesh of k-points may change the gradient by up to a quarter, or by 0.04 × 10²¹ V/m² where it is small.", "Where the asymmetry is near 1, Vzz's sign and axis say little."]}, "run_times": {"this_property": ["Our DFT code, r²SCAN single point with electric field gradients (11 atoms, 1,280 k-points, spin-polarised): 4.5 min on 16 vCPUs (Intel Xeon).", "Our DFT code, r²SCAN single point with electric field gradients on a coarser k-mesh as a check (11 atoms, 600 k-points, spin-polarised): 62 s on 16 vCPUs (Intel Xeon).", "Together these used 89 vCPU-minutes."]}}